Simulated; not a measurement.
{"formula": "K3Na2NpO6", "space_group": "C2/m", "property": "Mössbauer parameters", "of": {"nucleus": "237Np"}, "method": {"name": "r²SCAN", "program": "dft", "known_error": "In our tests its isomer shifts missed 6 measured ones by 6 mm/s on average, of a range of 92."}, "notes": ["The parameters are for atoms at rest. They are calculated with harder PAW data than usual. Velocities are for the γ ray of 59.54 keV. The coupling is eQVzz, for the ground level's tabulated quadrupole moment Q of +3886 mb (Stone, IAEA, INDC(NDS)-0833, 2021).", "The isomer shift is against NpAl₂, from the density at the nucleus by a straight line that is fitted to the measured shifts of 6 sites. So few sites, of which only one is in a metal, make the known error itself unsure. The one of Np(VI) was missed by 16 mm/s when it was left out of the fit. We haven't compared this nucleus's calculated couplings with measured ones.", "Spin–orbit coupling is left out, which can move the gradients at and beside Np. In our tests it moved some heavy elements' by next to nothing, and Bi's in Bi₂Se₃ by over half.", "The remaining notes are on the crystal's structure and ground state.", "Where empty 5f levels set the gap, that in r²SCAN can be far narrower than a hybrid functional's, and we haven't tested it against measurement.", "With spin–orbit coupling a gap in r²SCAN is usually too narrow, so it needn't be nearer the real one than the gap without."], "structure": {"cell": {"a": 5.976, "b": 10.301, "c": 6.331, "beta": 107.89}, "sites": [["K", "2a", 0, 0, 0], ["K", "4g", 0, 0.3199, 0], ["Na", "4h", 0, 0.166, 0.5], ["Np", "2d", 0, 0.5, 0.5], ["O", "4i", 0.2892, 0, 0.697], ["O", "8j", 0.2045, 0.3599, 0.6921]], "relaxed_in": "r²SCAN", "starting_structure": "a calculated one from the Alexandria database"}, "values": {"sites": {"Np": {"isomer_shift_mm_per_s": -81, "quadrupole_coupling_mm_per_s": 6.07, "Vzz_1e21_V_per_m2": 3.1, "asymmetry": 0.25, "Vzz_axis": "towards a neighbouring O"}}}, "ground_state": {"method": "r²SCAN", "program": "dft", "energy_above_hull_meV_per_atom": 8, "magnetic_order": "none"}, "run_times": {"this_property": ["r²SCAN single point with electric field gradients (12 atoms, 192 k-points, 800 eV cutoff): 68 s on 4 vCPUs (Intel Xeon)."]}}